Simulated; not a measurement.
{"formula": "La2MnCrO6", "space_group": "P2_1/c", "property": "Bader charges", "method": {"name": "r²SCAN+U (U = 1.7 eV on Mn and 1 eV on Cr), with Bader's analysis of the density", "program": "our DFT code", "known_error": "In our tests on over 100 crystals, our DFT code's and VASP's mean charges of an element differed by 0.01 e in the median, and by about 0.3 e at most, in perchlorates, where our DFT code's match a calculation with all the electrons."}, "notes": ["A Bader charge is not an oxidation state: in a salt it's usually smaller, and in an alloy it also counts how the atoms share the space.", "Our own script averages the atoms' charges, and gives any maximum of the density on a bond between two like atoms of a non-metal or metalloid to those atoms.", "The remaining notes are on the crystal's structure and ground state.", "In our tests on oxides, the gap in r²SCAN with a U missed measured ones by 0.5 eV on average, and was about as often too wide as too narrow.", "r²SCAN+U can choose the wrong magnetic order, or give one to a crystal that really has none."], "values": {"mean_charges_e": {"La": 2.15, "Mn": 1.83, "Cr": 1.84, "O": -1.33}, "mean_basin_volumes_Å3": {"La": 17.3, "Mn": 7.4, "Cr": 7.5, "O": 11.8}}, "structure": {"cell": {"a": 5.607, "b": 5.631, "c": 9.403, "beta": 125.93}, "sites": [["La", "4e", 0.258, 0.0329, 0.7506], ["Mn", "2a", 0, 0, 0], ["Cr", "2d", 0.5, 0, 0.5], ["O", "4e", 0.172, 0.014, 0.2436], ["O", "4e", 0.2611, 0.7111, 0.0392], ["O", "4e", 0.3271, 0.2201, 0.0384]], "relaxed_in": "r²SCAN+U (U = 1.7 eV on Mn and 1 eV on Cr)", "starting_structure": "a calculated one from the Materials Project"}, "ground_state": {"method": "r²SCAN+U", "program": "our DFT code", "energy_above_hull_meV_per_atom": 26, "magnetic_order": "antiferromagnetic"}, "notes_on_the_results": {"notes": ["The remaining notes are on the crystal's structure and ground state.", "Another structure of this formula, one from the Materials Project in space group P-1, lies 6 meV per atom below the crystal."]}, "run_times": {"this_property": ["Our DFT code, r²SCAN+U single point with Bader charges (20 atoms, 160 k-points, spin-polarised): 65 s on 16 vCPUs (AMD EPYC)."]}}